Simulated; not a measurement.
{"formula": "Mg2SiO4", "space_group": "Imma", "property": "point defect", "of": {"defect": "N on O's site", "site": ["O", "8h", 0, 0.0098, 0.2553]}, "method": {"name": "r²SCAN supercell at one k-point, searched from several starting structures in PBEsol, relaxed in VASP, given its energies by single points in our DFT code, corrected for its size, and set against HSE06's band edges", "program": "VASP 6.6.1 for the supercells' structures, with our DFT code for their energies, our DFT code for the band edges and the permittivity, and pydefect 0.10.1 for the correction", "known_error": "Twenty-four acceptors' levels were 0.26 eV from measured ones on average, and mostly too deep; formation energies were 0.5 eV off for Schottky and Frenkel pairs, nearly all in halides, and a like calculation of neutral oxygen vacancies was 0.8 eV off. All those tests but the oxygen vacancies' had VASP's energies for the supercells, and not our DFT code's. The cells weren't relaxed again in our DFT code, which would usually change the energies only slightly. A capture's relaxation and emission peak are more sensitive to that."}, "notes": ["Each charge's spin was chosen in PBEsol, at a k-point that splits degenerate levels, so a higher one may be the true one. Only the nearest neighbours are listed, so longer bonds may be left out. HSE06 often makes so wide a gap too narrow, by a few tenths of an eV or, in the widest, by over 2 eV, so levels may lie further from one edge or both than is given, and one just inside the true gap may be missed. The edges' error also passes into the formation energies of charged states, and of those with a shallow or localised carrier.", "The remaining notes are on the crystal's structure and ground state.", "The measured crystal that matches it was made under high pressure, and may be only metastable at normal pressure.", "A real form can lie above another if it is made at high pressure or temperature. DFT can also misrank two forms, as r²SCAN puts rutile above anatase, and hcp Co above bcc.", "The gap in r²SCAN is typically 20 to 30% too narrow, by our tests."], "values": {"host_band_gap_eV": 6.63, "stable_charges": [1, 0, -1], "transition_levels": [{"charges": "+1/0", "above_valence_band_eV": 1.39, "below_conduction_band_eV": 5.24}, {"charges": "0/-1", "above_valence_band_eV": 3.02, "below_conduction_band_eV": 3.61}], "formation_energy_with_fermi_level_at_valence_band_top_eV": {"+1": null, "0": 2.57, "-1": 5.59}, "formation_energy_with_fermi_level_in_mid_gap_eV": 2.27, "growth_for_these_energies": {"favours_the_defect": "most", "chemical_potentials_from_elements_at_0_K_eV": {"N": -1.03, "O": -3.85}, "in_equilibrium_with": ["the phases into which the crystal would decompose, in its place", "N₂ gas at 1000 K and 1 bar", "solid Mg₁₄Si₅O₂₄", "solid Si₃N₄ from the Materials Project"]}, "unpaired_electrons": {"+1": null, "0": 1, "-1": 0}, "capture_of_a_carrier": {"charge_before": 0, "captures": "electron", "zero_phonon_line_eV": 3.61, "relaxation_energy_eV": null, "mean_phonon_energy_meV": null, "huang_rhys_factor": null, "classical_barrier_to_nonradiative_capture_eV": null, "emission_peak_if_radiative_eV": null, "emission_width_at_300_K_eV": null}}, "structure": {"cell": {"a": 5.7, "b": 11.439, "c": 8.248}, "sites": [["Mg", "4a", 0, 0, 0], ["Mg", "4e", 0, 0.25, 0.0289], ["Mg", "8g", 0.25, 0.6275, 0.25], ["Si", "8h", 0, 0.1198, 0.3831], ["O", "4e", 0, 0.25, 0.2828], ["O", "4e", 0, 0.25, 0.7826], ["O", "8h", 0, 0.0098, 0.2553], ["O", "16j", 0.239, 0.1227, 0.4926]], "relaxed_in": "r²SCAN", "starting_structure": "a measured one from the Crystallography Open Database"}, "ground_state": {"method": "r²SCAN", "program": "our DFT code", "energy_above_hull_meV_per_atom": 38, "magnetic_order": "none"}, "notes_on_the_results": {"notes": ["Charges from +1 to −1 were calculated, in a supercell of 112 atoms whose images lie 10.0 Å apart. There, at one mean-value k-point, away from Γ, VASP relaxed ten defect structures with PBEsol, and then, with r²SCAN, the best at each charge that the defect held. A relaxation stops, often at its first step in the second functional, once it is predicted to gain under 4 meV more in the first or 8 meV in the second, and that gain is counted. One that runs out of steps may have up to 50 meV left. The size correction (after Kumagai and Oba) uses a static permittivity of 7.4 to 7.9 by axis. Of three sites it is on the one that is lowest at a charge of −1, by 0.13 and 1.32 eV in PBEsol. Its other charges were started only there, and on another site its levels may differ. Of the four sites that O has, only three were calculated.", "Aligned by the mean electrostatic potential, HSE06's valence-band top lies 0.90 eV below r²SCAN's, and its conduction-band bottom 0.18 eV above r²SCAN's, whose gap is 5.56 eV with the supercell's settings. Unless it is said below, a deep level stays put while those edges move, so its depth changes by that edge's shift.", "The formation energies and levels are from single points in our DFT code with r²SCAN, at the same k-point, on the structures that VASP relaxed: the perfect cell's and the defect's at charges of +1, 0 and −1. The elements' energies are our DFT code's too, as the chemical potentials are. The structures, the spins, the orbitals that decide which states count and the relaxation that follows a capture are VASP's. So are r²SCAN's own gap and band edges above.", "At a charge of −1, it has 1 Si at 1.64 Å and 3 Mg at 2.04 Å, where O had 1 Si at 1.64 Å and 3 Mg at 2.12 Å. At a charge of 0, with one unpaired electron and 75% of the atoms' spin on one N, it has 1 Si at 1.70 Å and 3 Mg at 2.11 to 2.17 Å, where O had 1 Si at 1.64 Å and 3 Mg at 2.12 Å. At a charge of +1, with two unpaired electrons and 73% of the atoms' spin on one N, it has 1 Si at 1.79 Å and 3 Mg at 2.28 to 2.32 Å, where O had 1 Si at 1.64 Å and 3 Mg at 2.12 Å.", "Lower forms of this crystal don't count as competing phases. So where a listed phase is only such a form with defects in it, as judged by its atoms' distances to their neighbours, its energy is raised by this crystal's height above that form. These energies put the crystal 11 meV per atom above its competing phases of other formulas, which is within the functional's error, so it is taken as level with them, which narrows the chemical potentials' range or fixes them.", "At a charge of 0 the defect can capture an electron from the conduction-band bottom, which frees 3.61 eV. The energy that the atoms then give to phonons is too sensitive to the small forces that were left on the initial structure, so it isn't given, and nor is what follows from it. Any error in HSE06's gap passes into these energies.", "N₂ and O₂ are taken as no richer than at 1000 K and 1 bar, and all else is at 0 K. With the Fermi level less than 1.04 eV below the conduction-band bottom its energy is below zero, so it would form until it had pushed the Fermi level back.", "With two or more holes, this defect may have a lower structure than the search found, since the atoms around it can then bond or move in more ways than were tried. So the values that this is likeliest to change aren't given, and the others are for the structures that were found.", "The remaining notes are on the crystal's structure and ground state.", "The crystal lies 38 meV per atom above another structure of this formula, a measured one (COD 9014297) in space group Pnma."]}, "run_times": {"this_property": ["Our DFT code, r²SCAN single point, 5 runs: from 9 s (28 atoms, 32 k-points) to 2.4 min (112 atoms, 1 k-point, spin-polarised, charged cell) on 4 vCPUs (Intel Xeon), summing to 6.7 min.", "Our DFT code, HSE06 single point (28 atoms, 32 k-points): 71 s on 16 vCPUs (AMD EPYC).", "Our DFT code, r²SCAN single point with band energies (28 atoms, 75 k-points, bands at 4 k-points): 12 s on 4 vCPUs (Intel Xeon 6975P-C).", "Our DFT code, r²SCAN DFPT Γ-point phonons, permittivity and Born charges with their ground state (28 atoms, 32 k-points, further k-points of its own for the field's response): 82 s on 4 vCPUs (AMD EPYC 9R05).", "pydefect, finite-size charge corrections, 11 runs: 2 to 3 s each on 4 vCPUs (Intel Xeon), summing to 24 s.", "Its runs, timed or not, include those on the perfect crystal, and any on an element, but not those behind its hull of competing phases."]}}